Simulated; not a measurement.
{"formula": "SrMg2Au4", "space_group": "I4/mmm", "property": "Bader charges", "method": {"name": "r²SCAN, with Bader's analysis of the density", "program": "our DFT code", "known_error": "In our tests on over 100 crystals, our DFT code's and VASP's mean charges of an element differed by 0.01 e in the median, and by about 0.3 e at most, in perchlorates, where our DFT code's match a calculation with all the electrons."}, "notes": ["A Bader charge is not an oxidation state: in a salt it's usually smaller, and in an alloy it also counts how the atoms share the space.", "Our own script averages the atoms' charges, and gives any maximum of the density on a bond between two like atoms of a non-metal or metalloid to those atoms.", "Electrons between the atoms, as in an electride, count as an atom's unless the density has a maximum there.", "The values leave out spin–orbit coupling."], "values": {"mean_charges_e": {"Sr": 1.45, "Mg": 1.57, "Au": -1.15}, "mean_basin_volumes_Å3": {"Sr": 17.3, "Mg": 6.3, "Au": 28.4}}, "structure": {"cell": {"a": 7.126, "c": 5.651}, "sites": [["Sr", "2a", 0, 0, 0], ["Mg", "4d", 0, 0.5, 0.25], ["Au", "8h", 0.3029, 0.3029, 0]], "relaxed_in": "r²SCAN", "starting_structure": "a calculated one from the Alexandria database"}, "ground_state": {"method": "r²SCAN", "program": "our DFT code", "energy_above_hull_meV_per_atom": 22, "magnetic_order": "none"}, "run_times": {"this_property": ["Our DFT code, r²SCAN single point with Bader charges (7 atoms, 9×9×9 k-mesh): 19 s on 4 vCPUs (AMD EPYC)."]}}